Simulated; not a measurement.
{"formula": "Rb3Bi2USe6", "space_group": "C2/m", "property": "refractive index and optical absorption", "method": {"name": "r²SCAN+rVV10 by independent particles, moved to HSE06's gap, without excitons, local fields, phonons or spin–orbit coupling", "program": "dft", "known_error": "In our test on PbTe, whose gap spin–orbit coupling nearly closes, this method falsely made it a solar cell of 28% efficiency."}, "notes": ["Spin–orbit coupling, which is left out, splits a partly filled f shell, and may change the gap and this spectrum markedly.", "The onsets share the error of HSE06's gap. We have no test on such magnets, and in our tests on four magnetic dioxides of actinides HSE06 missed the measured gap by 0.3 eV on average.", "The remaining notes are on the crystal's structure and ground state.", "A partly filled 5f shell has several states in r²SCAN, and a calculation can end in one that is up to 0.1 eV per atom above the lowest, with another gap and another ranking of the magnetic orders.", "The ground state's moments on uranium are the spins alone, without the orbital moments that spin–orbit coupling brings. The real moments on uranium, and their order, may be quite different, or they may vanish.", "r²SCAN puts the filled 5f levels of uranium too high and the empty ones too low, so the real gap may be much wider than r²SCAN's.", "With spin–orbit coupling a gap in r²SCAN+rVV10 is usually too narrow, so it needn't be nearer the real one than the gap without.", "r²SCAN+rVV10 can choose the wrong magnetic order, or give one to a crystal that really has none."], "caution": "Some of these results are doubtful; see the notes after them.", "structure": {"cell": {"a": 7.485, "b": 12.962, "c": 8.281, "beta": 107.52}, "sites": [["Rb", "2a", 0, 0, 0], ["Rb", "4g", 0, 0.332, 0], ["Bi", "4h", 0, 0.1665, 0.5], ["U", "2d", 0, 0.5, 0.5], ["Se", "4i", 0.2352, 0, 0.7043], ["Se", "8j", 0.2343, 0.3335, 0.7038]], "relaxed_in": "r²SCAN+rVV10", "starting_structure": "a calculated one from the Alexandria database"}, "values": {"refractive_index_at_long_wavelengths": 2.66, "electronic_permittivity": 7.09, "refractive_index_at_589_nm": 2.82, "refractive_index_at_589_nm_by_polarisation": {"nearly perpendicular to the ab plane": 2.61, "at 12° from a": 2.91, "at 11° from b": 2.94}, "birefringence_at_long_wavelengths": 0.342, "birefringence_at_589_nm": 0.324, "abbe_number": null, "onset_of_direct_absorption_at_1_per_μm_eV": 1.44, "onset_above_band_gap_eV": 0.28, "onset_of_direct_absorption_at_10_per_μm_eV": 3.62, "direct_absorption_at_589_nm_per_μm": 8.0, "efficiency_of_an_ideal_solar_cell_0.5_μm_thick_by_direct_absorption_percent": 25.5}, "ground_state": {"method": "r²SCAN+rVV10", "program": "dft", "energy_above_hull_meV_per_atom": 9, "magnetic_order": "antiferromagnetic"}, "notes_on_the_results": {"notes": ["Spin–orbit coupling takes much of r²SCAN+rVV10's gap, so this spectrum, which lacks it, may be far from the real one.", "Every transition is moved up by 0.82 eV, which makes the least direct gap 1.17 eV, as in HSE06. That is also its band gap.", "The transition across r²SCAN+rVV10's least direct gap is forbidden or nearly so: its Kane energy 2|p|²/m is under 0.01 eV. The first transition at that point whose mean Kane energy is 1 eV or more lies 2.65 eV higher.", "Some polarisation reaches 1 per μm at 1.39 eV, and at 2.36 eV all of them do, a spread of 0.97 eV. The first polarisation lies along a and the last nearly perpendicular to the ab plane, 86° apart.", "Up to 8 eV, the mean ε₂, smoothed by 0.1 eV, has peaks of 2.3 at 1.8 eV and 16 at 4.3 eV.", "Light of 589 nm lies above the direct gap, so the index there is the real part of a complex one, which we haven't tested and which can change fast with the wavelength. The mean index rises by 0.0827 from 656 to 486 nm, for an Abbe number of 21.9, which doesn't count, since the crystal absorbs at or near those wavelengths.", "Sunlight (AM1.5G) offers 41.7 mA/cm² above the band gap of 1.17 eV, of which a film 500 nm thick on a mirror, with no reflection at its front, absorbs 32.1. With only the radiative loss of a perfect absorber with that gap, a film's efficiency would be 25.5%. That is as uncertain as the absorption near the edge.", "The shift exceeds the gap that it corrects, so the strength of the absorption near the edge is uncertain. Where that absorption is strong, the index is uncertain too, even at long wavelengths. In a magnet one shift for all transitions is crude, and those within an ion's own shell, which colour many such crystals, are missing. With Bi and uranium, spin–orbit coupling could lower the edge by anything from almost nothing to about 1.2 eV, and no value from this spectrum is corrected for that. If p, d or f levels of Bi and uranium form a band edge, spin–orbit coupling mixes them, which can brighten a weak or forbidden transition, though not one that parity forbids, and can shrink the spread between polarisations. r²SCAN+rVV10 misplaces the f levels of uranium, so the transitions from or to them are unreliable."]}, "run_times": {"this_property": ["HSE06 single point with band energies, 2 runs (24 atoms, 12 k-points, bands at 6 k-points, spin-polarised): 20 to 21 min each on 32 vCPUs (Intel Xeon).", "PBEsol+U single point, 2 runs (24 atoms, 4 k-points, spin-polarised): 33 s to 10 min each on 4 vCPUs (Intel Xeon).", "PBEsol+U search for the lowest filling of the orbitals (24 atoms, 4 k-points, spin-polarised, light settings): 9.0 min on 4 vCPUs (Intel Xeon).", "r²SCAN+rVV10 single point with independent-particle optics, with its SCF unconverged (24 atoms, 60 k-points, 156 empty bands, spin-polarised): 12 min on 16 vCPUs (Intel Xeon).", "r²SCAN+rVV10 single point with independent-particle optics (24 atoms, 60 k-points, 156 empty bands, k·p interpolation between the k-points, spin-polarised): 90 min on 32 vCPUs (Intel Xeon).", "r²SCAN+rVV10 single point with independent-particle optics (24 atoms, 60 k-points, 1 k-point for the optics, 56 empty bands, spin-polarised): 28 min on 16 vCPUs (Intel Xeon).", "Together these used 82 vCPU-hours."]}}